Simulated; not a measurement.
{"title": "Pt dissolved in Mo₃Si", "series": ["Guests in Mo₃Si, between the sites", "Guests in Mo₃Si, on the Mo site", "Guests in Mo₃Si, on the Si site", "Pt in silicides, between the sites", "Pt in silicides, on a metal's site", "Pt in silicides, on a non-metal's site"], "method": "Plane-wave PAW DFT in our DFT code, in a neutral periodic cell of the ideal crystal, of fixed size, at 0 K, with no zero-point energy or spin–orbit coupling. The learned potential PET-MAD-S 1.6 proposed starting structures, and gives none of the values. r²SCAN relaxed them with quicker settings: a 2×2×2 k-mesh, a smearing of 0.2 eV, coarser grids, larger cores for a host's late metals, and plane waves that fade out around 390 eV. r²SCAN's energies are single points at those structures, on a 5×5×5 mesh (interpolated from a coarser one) with that cutoff at 570 eV and a search for lower electronic and magnetic states, and are extrapolated from a smearing of 0.1 eV to none. PBEsol, RPBE and optB86b-vdW gave single points on the coarse mesh, with spin only where r²SCAN has moments and with those structures stretched to each one's own lattice, and take r²SCAN's correction for the mesh.", "definitions": "A solution energy is that of putting one guest atom in the crystal, and is positive where that costs energy. The guest comes from face-centred cubic Pt. A removed host atom goes to a reservoir at either of two limits. Each is where the host meets that pure element (body-centred cubic Mo; diamond-cubic Si) or, if that comes first, where the other element's vacancies cost nothing. Each method has its own limits, which are named as in r²SCAN. These are outer bounds, which ignore antisites, the host's other compounds and any that the guest would form. A relaxation volume is by how much the defect would swell a free crystal, from the cell's pressure. The strain energy is roughly what that swelling would take off the solution energy, and hasn't been taken off. A route's highest saddle includes the making of any vacancy, and so is its activation energy in equilibrium, along its easiest direction. Routes and sites that aren't listed aren't compared, and may be lower.", "known_errors": "These solution energies haven't been checked against measurements. Interstitials' barriers in compounds haven't been checked against measurements. In compounds, activation energies were on average 51% off the measured ones, and 9 of 10 were too high. That misses our mark for the values. In tests, a final mesh 1.6 times as dense moved 9 solution energies by 0.03 eV on average (0.9% of their size, and 0.06 eV at most). Cells of twice the size moved 15 solution energies by 0.05 eV on average (1.4% of their size, and 0.19 eV at most). VASP in our DFT code's place moved 9 solution energies by 0.01 eV on average (0.3% of their size, and 0.03 eV at most).", "doubts": ["Some of these results are doubtful; see the notes after them."], "host": {"name": "Mo₃Si", "structure": "Cr₃Si type (A15)", "space_group": "Pm-3n (223)", "r²SCAN lattice constants, Å": [4.884, 4.884, 4.884], "r²SCAN bulk modulus, GPa": 264, "supercell": "128 sites, at least 13.81 Å from their images", "formation energy, eV per atom": {"r²SCAN": -0.33, "PBEsol": -0.37, "RPBE": -0.31, "optB86b-vdW": -0.31}, "r²SCAN mean Bader charges, e": {"Mo": 0.2, "Si": -0.62}, "r²SCAN chemical potentials, in eV from the pure elements'": {"Mo-rich": {"Mo": 0.0, "Si": -1.32}, "Si-rich": {"Mo": -0.44, "Si": 0.0}}}, "sites": {"on the Mo site": {"solution energy, eV": {"against pure Mo": {"r²SCAN": 1.29, "PBEsol": 1.27, "RPBE": 1.19, "optB86b-vdW": 1.24}, "Mo-rich": {"r²SCAN": 1.29, "PBEsol": 1.27, "RPBE": 1.19, "optB86b-vdW": 1.24}, "Si-rich": {"r²SCAN": 0.84, "PBEsol": 0.78, "RPBE": 0.78, "optB86b-vdW": 0.84}}, "agreement": "r²SCAN, PBEsol, RPBE and optB86b-vdW put its value against pure Mo from 1.19 to 1.29 eV, a spread of 8% of r²SCAN's value.", "in r²SCAN": {"guest's nearest atoms' distances, Å": {"Mo": [2.53, 2.54, 2.99, 2.99, 3.0, 3.0, 3.0, 3.0, 3.0, 3.0], "Si": [2.73, 2.73, 2.73, 2.74]}, "guest's Bader charge, e": -1.13, "guest's Bader volume, Å³": 18.5, "guest's moment, μB": 0.0, "relaxation volume, Å³": 1.2, "those distances in the perfect crystal, Å": {"Mo": [2.44, 2.44, 2.99, 2.99, 2.99, 2.99, 2.99, 2.99, 2.99, 2.99], "Si": [2.73, 2.73, 2.73, 2.73]}, "guest's distance from the site, Å": 0.01, "largest move of a host atom, Å": 0.1, "strain energy of the fixed cell, eV": 0.0, "atoms around the guest (x y z from it, Å)": "Mo -2.53 0.00 0.00; Mo 2.54 0.00 0.00; Si -1.21 0.00 -2.45; Si -1.21 0.00 2.45; Si 1.23 -2.44 0.00; Si 1.23 2.44 0.00; Mo -1.22 -2.44 -1.22; Mo -1.22 -2.44 1.23; Mo -1.22 2.45 -1.22; Mo -1.22 2.45 1.23; Mo 1.24 -1.22 -2.44; Mo 1.24 1.23 -2.44; Mo 1.24 -1.22 2.44; Mo 1.24 1.23 2.44"}}, "on the Si site": {"solution energy, eV": {"against pure Si": {"r²SCAN": 0.85, "PBEsol": 0.97, "RPBE": 0.78, "optB86b-vdW": 0.77}, "Mo-rich": {"r²SCAN": -0.47, "PBEsol": -0.52, "RPBE": -0.44, "optB86b-vdW": -0.46}, "Si-rich": {"r²SCAN": 0.85, "PBEsol": 0.97, "RPBE": 0.78, "optB86b-vdW": 0.77}}, "agreement": "r²SCAN, PBEsol, RPBE and optB86b-vdW put its value against pure Si from 0.77 to 0.97 eV, a spread of 24% of r²SCAN's value.", "in r²SCAN": {"guest's nearest atoms' distances, Å": {"Mo": [2.76, 2.76, 2.76, 2.76, 2.77, 2.77, 2.77, 2.77, 2.77, 2.77, 2.77, 2.77]}, "guest's Bader charge, e": -1.43, "guest's Bader volume, Å³": 18.4, "guest's moment, μB": 0.0, "relaxation volume, Å³": 4.2, "those distances in the perfect crystal, Å": {"Mo": [2.73, 2.73, 2.73, 2.73, 2.73, 2.73, 2.73, 2.73, 2.73, 2.73, 2.73, 2.73]}, "guest's distance from the site, Å": 0.0, "largest move of a host atom, Å": 0.04, "strain energy of the fixed cell, eV": 0.01, "atoms around the guest (x y z from it, Å)": "Mo 1.24 0.00 -2.47; Mo -1.24 0.00 -2.47; Mo 1.24 0.00 2.47; Mo -1.24 0.00 2.47; Mo 2.47 1.24 0.00; Mo -2.47 1.24 0.00; Mo -2.47 -1.24 0.00; Mo 2.47 -1.24 0.00; Mo 0.00 2.47 -1.24; Mo 0.00 2.47 1.24; Mo 0.00 -2.47 -1.24; Mo 0.00 -2.47 1.24"}}, "added, as an interstitial": {"solution energy, eV": {"r²SCAN": 5.81, "PBEsol": 5.76, "RPBE": 5.31, "optB86b-vdW": 5.51}, "agreement": "r²SCAN, PBEsol, RPBE and optB86b-vdW put it from 5.31 to 5.81 eV, a spread of 9% of r²SCAN's value.", "in r²SCAN": {"form": "The guest lies off the sites, 1.07 Å from the nearest. Empty or shared site: Mo (1.1 Å from the guest). An atom of Mo (2.8 Å from the guest) stands on a site of Si. An atom of Si lies off the sites, 2.14 Å from the guest.", "guest's nearest atoms' distances, Å": {"Si": [2.14, 2.22], "Mo": [2.5, 2.51, 2.65, 2.72, 2.75, 2.76]}, "guest's Bader charge, e": -2.15, "guest's Bader volume, Å³": 18.9, "guest's moment, μB": 0.0, "relaxation volume, Å³": 25.1, "atoms around the guest (x y z from it, Å)": "Si -0.09 2.14 0.05; Si 0.04 -1.70 -1.44; Mo 1.32 -1.59 1.41; Mo -1.24 -1.63 1.44; Mo 0.01 1.16 -2.38; Mo 0.10 1.14 2.47; Mo -2.45 -0.18 -1.24; Mo 2.49 -0.18 -1.18; Mo -2.28 1.05 1.22; Si 2.48 1.05 1.28", "strain energy of the fixed cell, eV": 0.28}}}, "compared": {"Mo-rich": {"lowest of these sites": {"r²SCAN": "Si site", "PBEsol": "Si site", "RPBE": "Si site", "optB86b-vdW": "Si site"}, "each route's highest saddle over the guest on its lowest site, eV": {"as an interstitial": {"r²SCAN": 7.67, "PBEsol": 7.72, "RPBE": 7.13, "optB86b-vdW": 7.34}, "by Mo vacancies": {"r²SCAN": 5.76, "PBEsol": 5.9, "RPBE": 5.26, "optB86b-vdW": 5.49}}, "lowest of these routes": {"r²SCAN": "by Mo vacancies", "PBEsol": "by Mo vacancies", "RPBE": "by Mo vacancies", "optB86b-vdW": "by Mo vacancies"}}, "Si-rich": {"lowest of these sites": {"r²SCAN": "Mo site", "PBEsol": "Mo site", "RPBE": "Si site", "optB86b-vdW": "Si site"}, "each route's highest saddle over the guest on its lowest site, eV": {"as an interstitial": {"r²SCAN": 6.36, "PBEsol": 6.42, "RPBE": 5.9, "optB86b-vdW": 6.12}, "by Mo vacancies": {"r²SCAN": 3.57, "PBEsol": 3.61, "RPBE": 3.22, "optB86b-vdW": 3.46}}, "lowest of these routes": {"r²SCAN": "by Mo vacancies", "PBEsol": "by Mo vacancies", "RPBE": "by Mo vacancies", "optB86b-vdW": "by Mo vacancies"}}}, "notes_on_the_results": {"doubts": ["With the quicker settings r²SCAN also found a structure 0.31 eV under the lowest interstitial, in which the defect has come apart or disordered the host. It isn't counted.", "The route as an interstitial has doubts, which its own record lists.", "The route by Mo vacancies has doubts, which its own record lists."]}, "run_times": ["r²SCAN relaxation of the perfect supercell, in our DFT code (128 atoms): 153 s on 16 vCPUs (Intel Xeon).", "r²SCAN single points at the full cutoff, on the fine mesh with a search for lower electronic states, and on the coarse mesh, in our DFT code, 6 runs (128 to 129 atoms): 49 to 52 s each on one H100.", "single points in PBEsol, RPBE, optB86b-vdW, in our DFT code, 4 runs (128 to 129 atoms): 14 to 29 s each on one H100.", "relaxations of a reference crystal or molecule in each functional, in our DFT code, 8 runs (1 to 8 atoms): 11 to 32 s each on 8 vCPUs (AMD EPYC, AMD EPYC 9755, Intel Xeon).", "a search for single sites' forms with the learned potential PET-MAD-S 1.6, which only proposes structures, 2 runs (128 atoms): 86 to 87 s each on 4 vCPUs (Intel Xeon).", "r²SCAN relaxations of one site, in our DFT code, 2 runs (128 atoms): 163 to 205 s each on 8 vCPUs (AMD EPYC 9755).", "a search for forms and paths with the learned potential PET-MAD-S 1.6, which only proposes structures, 2 runs (129 atoms): 2,733 to 8,592 s each on 8 vCPUs (AMD EPYC).", "a stretch of the search for the lowest path, which is many r²SCAN relaxations and elastic bands, in our DFT code (129 atoms): 549 s on one H100."]}